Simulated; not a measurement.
{"formula": "V5O12", "space_group": "P1", "property": "effective masses", "method": {"name": "r²SCAN+U without spin–orbit coupling or phonons, as the bare bands' conductivity masses, averaged over each edge's carriers at 300 K", "program": "The DFT code and BoltzTraP2 26.3.1"}, "notes": ["A carrier's mass is the harmonic mean over directions.", "The distance to the next band is the least at one k-point, among the states within 0.1 eV of the edge.", "A density-of-states mass is that of one band with both spins which would hold as many carriers.", "The moments are held in their order, which a real crystal may have lost at 300 K. Another order, even of nearly the same energy, can halve or double a heavy mass.", "These masses can depend strongly on the U, and with the same U two codes differed by a quarter in one of our tests. Real carriers in such a crystal may hop as small polarons, which are left out.", "Coordinates of k are in the reciprocal axes of the conventional cell.", "The remaining notes are on the crystal's structure and ground state.", "r²SCAN+U can choose the wrong magnetic order, or give one to a crystal that really has none.", "A U can give moments to a compound with one d electron that really has none, as it does the metal SrVO₃, and VO₂, whose ions really pair."], "caution": "Some of these results are doubtful; see the notes after them.", "structure": {"cell": {"a": 4.881, "b": 5.249, "c": 7.34, "alpha": 97.12, "beta": 90.06, "gamma": 91.31}, "sites": [["V", "1a", 0, 0, 0], ["V", "1a", 0.0229, 0.4287, 0.2923], ["V", "1a", 0.479, 0.9026, 0.7592], ["V", "1a", 0.5374, 0.8991, 0.293], ["V", "1a", 0.9678, 0.4048, 0.7535], ["O", "1a", 0.106, 0.3676, 0.5431], ["O", "1a", 0.1688, 0.7081, 0.8604], ["O", "1a", 0.1849, 0.0233, 0.1988], ["O", "1a", 0.3008, 0.1649, 0.8542], ["O", "1a", 0.3223, 0.5507, 0.2442], ["O", "1a", 0.3928, 0.8805, 0.5426], ["O", "1a", 0.6821, 0.8615, 0.037], ["O", "1a", 0.6824, 0.5531, 0.7288], ["O", "1a", 0.6885, 0.1776, 0.3459], ["O", "1a", 0.8132, 0.0619, 0.7523], ["O", "1a", 0.831, 0.6831, 0.3445], ["O", "1a", 0.9073, 0.3363, 0.046]], "relaxed_in": "r²SCAN+U (U = 1 eV on V)", "starting_structure": "a calculated one from the Alexandria database"}, "values": {"electron_mass_mₑ": 4.2, "electron_masses_by_direction_mₑ": {"at 12° from [110]": 2.8, "at 10° from [1−1−1]": 3.7, "at 3° from [1−11]": 12}, "electron_density_of_states_mass_mₑ": 3.3, "effective_density_of_conduction_states_at_300_K_per_cm3": 1.5e+20, "conduction_bottom_at": "Γ", "distance_to_the_next_conduction_band_of_its_spin_eV": 0.09, "distance_to_the_conduction_bottom_of_the_other_spin_eV": 0.1, "hole_mass_mₑ": 3.7, "hole_masses_by_direction_mₑ": {"at 15° from [101]": 2.3, "at 29° from [1−1−1]": 3.2, "at 19° from [110]": 15}, "hole_density_of_states_mass_mₑ": 2.3, "effective_density_of_valence_states_at_300_K_per_cm3": 8.8e+19, "valence_top_at": "zone-boundary point k = (0.5, 0, 0)", "distance_to_the_next_valence_band_of_its_spin_eV": 1.26, "distance_to_the_valence_top_of_the_other_spin_eV": 1.42}, "ground_state": {"method": "r²SCAN+U", "program": "dft", "energy_above_hull_meV_per_atom": 67, "magnetic_order": "ferromagnetic", "kind_of_order_is_decided_in_this_method": false}, "notes_on_the_results": {"notes": ["The gap of these bands, 1.01 eV, is well under HSE06's, 2.19, but HSE06 can overstate the gaps of such compounds, so either may be the nearer.", "The remaining notes are on the crystal's structure and ground state.", "Another structure of this formula, one from the Materials Project in space group P2_1/c, lies 39 meV per atom below the crystal.", "The magnetic order is undecided, since the lowest states are too close to rank with confidence.", "The gap depends on the order: in r²SCAN+U and on the same k-points, another state, with opposed spins and no net moment, has a gap that is 0.10 eV wider."], "on_the_method": {"known_error": "We have no test on magnets or on bands as narrow as its electrons' and holes', whose masses depend strongly on the functional and the U, and whose real carriers often hop as small polarons."}}, "run_times": {"this_property": ["r²SCAN+U single point with band energies, 5 runs (17 atoms, 240 k-points, spin-polarised): from 45 s (bands at 46 k-points) to 88 s (bands at 320 k-points) on 16 vCPUs (AMD EPYC), summing to 5.3 min.", "BoltzTraP2, band interpolation and Boltzmann transport (17 atoms, 8 bands, 455 irreducible k-points): 9 s on 4 vCPUs (Intel Xeon).", "Together these used 85 vCPU-minutes."]}}